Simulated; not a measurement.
{"formula": "RbAgTc2O8", "space_group": "C2/m", "property": "Bader charges", "method": {"name": "r²SCAN, with Bader's analysis of the density", "program": "our DFT code", "known_error": "In our tests on over 100 crystals, our DFT code's and VASP's mean charges of an element differed by 0.01 e in the median, and by about 0.3 e at most, in perchlorates, where our DFT code's match a calculation with all the electrons."}, "notes": ["A Bader charge is not an oxidation state: in a salt it's usually smaller, and in an alloy it also counts how the atoms share the space.", "Our own script averages the atoms' charges, and gives any maximum of the density on a bond between two like atoms of a non-metal or metalloid to those atoms.", "The remaining notes are on the crystal's structure and ground state.", "r²SCAN puts Cu's and Ag's filled d levels too high, so such a compound's gap is typically 0.8 to 1.5 eV too narrow, and can close."], "caution": "The crystal's structure or ground state is in some doubt; see the notes after the results.", "structure": {"cell": {"a": 10.53, "b": 5.789, "c": 7.222, "beta": 113.66}, "sites": [["Rb", "2a", 0, 0, 0], ["Ag", "2d", 0, 0.5, 0.5], ["Tc", "4i", 0.2149, 0, 0.6773], ["O", "4i", 0.1611, 0, 0.4201], ["O", "4i", 0.3924, 0, 0.7854], ["O", "8j", 0.1492, 0.2411, 0.7484]], "relaxed_in": "r²SCAN", "starting_structure": "a calculated one from the Alexandria database"}, "values": {"mean_charges_e": {"Rb": 0.92, "Ag": 0.84, "Tc": 2.57, "O": -0.86}, "mean_basin_volumes_Å3": {"Rb": 26.5, "Ag": 18.4, "Tc": 10.9, "O": 16.8}}, "ground_state": {"method": "r²SCAN", "program": "our DFT code", "energy_above_hull_meV_per_atom": 30, "magnetic_order": "none"}, "notes_on_the_results": {"notes": ["The remaining notes are on the crystal's structure and ground state.", "The crystal's relaxation moved far from the starting structure."]}, "run_times": {"this_property": ["Our DFT code, r²SCAN single point with Bader charges (12 atoms, 200 k-points): 35 s on 4 vCPUs (Intel Xeon)."]}}